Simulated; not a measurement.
{"formula": "Cu3Sn3S8", "space_group": "R-3m", "property": "Bader charges", "method": {"name": "r²SCAN, with Bader's analysis of the density", "program": "our DFT code", "known_error": "In our tests on over 100 crystals, our DFT code's and VASP's mean charges of an element differed by 0.01 e in the median, and by about 0.3 e at most, in perchlorates, where our DFT code's match a calculation with all the electrons."}, "notes": ["Sites are numbered by element in the order of the structure's list, and are given only where an element's atoms differ by 0.05 e or more.", "A Bader charge is not an oxidation state: in a salt it's usually smaller, and in an alloy it also counts how the atoms share the space.", "Our own script averages the atoms' charges, and gives any maximum of the density on a bond between two like atoms of a non-metal or metalloid to those atoms.", "Electrons between the atoms, as in an electride, count as an atom's unless the density has a maximum there.", "The values leave out spin–orbit coupling.", "The remaining notes are on the crystal's structure and ground state.", "r²SCAN can give a metal moments that are too large, or that the real one lacks, and can choose the wrong order."], "caution": "The crystal's structure or ground state is in some doubt; see the notes after the results.", "structure": {"cell": {"a": 7.354, "c": 17.724}, "sites": [["Cu", "3a", 0, 0, 0], ["Cu", "6c", 0, 0, 0.3881], ["Sn", "9d", 0.5, 0, 0.5], ["S", "6c", 0, 0, 0.2516], ["S", "18h", 0.1583, 0.8417, 0.0821]], "relaxed_in": "r²SCAN", "starting_structure": "a calculated one from the Alexandria database"}, "values": {"mean_charges_e": {"Cu": 0.65, "Sn": 1.67, "S": -0.87}, "charges_of_unlike_sites_e": {"Cu1": 0.75, "Cu2": 0.6, "S1": -0.91, "S2": -0.85}, "mean_basin_volumes_Å3": {"Cu": 13.3, "Sn": 14.6, "S": 24.1}}, "ground_state": {"method": "r²SCAN", "program": "our DFT code", "energy_above_hull_meV_per_atom": 28, "magnetic_order": "ferromagnetic"}, "notes_on_the_results": {"notes": ["The remaining notes are on the crystal's structure and ground state.", "The Cu ions lie on a symmetry axis and, by a rough count from the net moment, may have their d level partly filled. Uniform strains that split it led to no clearly lower state, but no run started from a Jahn–Teller distortion that alternates from ion to ion. So r²SCAN could have missed a gap that needs such a distortion, or an order of the orbitals or charges."]}, "run_times": {"this_property": ["Our DFT code, r²SCAN single point with Bader charges (14 atoms, 400 k-points, spin-polarised): 30 s on 16 vCPUs (AMD EPYC)."]}}